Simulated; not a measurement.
{"formula": "Ba3ThSe5S2", "space_group": "Imm2", "property": "point defect", "of": {"defect": "Ba vacancy", "site": ["Ba", "2a", 0, 0, 0]}, "method": {"name": "r²SCAN+rVV10 supercell at one k-point, searched from several starting structures in PBEsol, corrected for its size, and set against HSE06's band edges", "program": "VASP 6.6.1, with our DFT code for the band edges and the permittivity, and pydefect 0.10.1 for the correction"}, "notes": ["Charges from +4 to −2 were calculated, in a supercell of 55 atoms whose images lie 11.7 Å apart. There, at one mean-value k-point, away from Γ, VASP relaxed 20 defect structures with PBEsol, and then, with r²SCAN+rVV10, the best at each charge that the defect held. A relaxation stops, often at its first step in the second functional, once it is predicted to gain under 4 meV more in the first or 8 meV in the second, and that gain is counted. One that runs out of steps may have up to 50 meV left. The size correction (after Kumagai and Oba) uses a static permittivity of 10.3 to 13.3 by axis. Of two sites it is on the one that is lowest at a charge of 0, by 0.72 eV in PBEsol. Its other charges were started only there, and on another site its levels may differ.", "Two or more of the vacancy's holes can bond the anions around it in many ways, and the search began from few of those. In our tests on cations' vacancies a wider one lowered some states by over 1 eV, and changed the stable charges of 25 of 38, mostly by adding a positive one low in the gap. So at the charges that hold that many holes the energy may be too high, and a stable charge or a level may be missing or wrong. Whether a charge more positive than −1 is stable isn't known, since that turns on an energy that this method can't give.", "The remaining notes are on the crystal's structure and ground state.", "The gap in r²SCAN+rVV10 is typically 20 to 30% too narrow, by our tests."], "caution": "Some of these results are doubtful; see the notes after them.", "values": {"host_band_gap_eV": 2.48, "stable_charges": null, "transition_levels": [{"charges": "-1/-2", "above_valence_band_eV": null, "below_conduction_band_eV": null}], "formation_energy_with_fermi_level_at_valence_band_top_eV": {"-1": null, "-2": 3.42}, "formation_energy_with_fermi_level_in_mid_gap_eV": 0.93, "growth_for_these_energies": {"favours_the_defect": "most", "chemical_potentials_from_elements_at_0_K_eV": {"Ba": -4.65}, "in_equilibrium_with": ["the phases into which the crystal would decompose, in its place", "solid BaSe from the Materials Project", "solid BaSe₃ from the Materials Project"]}}, "structure": {"cell": {"a": 5.818, "b": 12.45, "c": 9.342}, "sites": [["Ba", "2a", 0, 0, 0], ["Ba", "4d", 0, 0.2625, 0.2986], ["Th", "2b", 0, 0.5, 0.92], ["Se", "2a", 0, 0, 0.3603], ["Se", "4d", 0, 0.2652, 0.9537], ["Se", "4d", 0, 0.4046, 0.6177], ["S", "4c", 0.3196, 0, 0.7088]], "relaxed_in": "r²SCAN+rVV10", "starting_structure": "a calculated one, made by putting other elements into a structure from the Materials Project or the Crystallography Open Database and relaxing it with the learned potential PET-OMat"}, "ground_state": {"method": "r²SCAN+rVV10", "program": "our DFT code", "energy_above_hull_meV_per_atom": 33, "magnetic_order": "none"}, "notes_on_the_results": {"notes": ["Aligned by the mean electrostatic potential, HSE06's valence-band top lies 0.29 eV below r²SCAN+rVV10's, and its conduction-band bottom 0.39 eV above r²SCAN+rVV10's, whose gap is 1.80 eV with the supercell's settings. These values leave out spin–orbit coupling, which narrows the ground state's gap by 0.05 eV. Unless it is said below, a deep level stays put while those edges move, so its depth changes by that edge's shift.", "The level (−1/−2) isn't settled: at a charge of −1, its hole might trap itself in so polar a crystal, and no distortion that would trap it was calculated. Whatever that state's energy, the charges 0 and −2 cross 0.72 eV above the valence-band top and 1.76 eV below the conduction-band bottom.", "At a charge of 0, one Se atom nearby moves 1.2 Å, and then has 2 Se at 2.38 to 2.45 Å, while one other Se atom moves 1.0 Å towards the site. At a charge of +2, one Se atom nearby moves 2.2 Å towards the site, and then has 2 Se at 2.41 Å, while one other Se atom moves 1.5 Å, and 4 atoms have between them formed 2 Se–Se bonds of 2.36 to 2.41 Å. At a charge of −2, its 2 nearest S (at first 3.30 Å away) move about 0.05 Å outwards, and its 7 nearest Se (at first 3.33 to 3.37 Å away) move by up to 0.2 Å outwards and 0.1 Å inwards.", "At a charge of +4 it or the atoms near it can rearrange, but the best such structure that was found misses being stable by 0.67 eV where it comes nearest: one Se atom nearby moves 2.0 Å towards the site, and then has 2 Se at 2.37 to 2.40 Å, while 3 other Se atoms move 1.3 to 1.4 Å, and 6 atoms have between them formed 3 Se–Se bonds of 2.38 to 2.49 Å.", "These energies put the crystal 33 meV per atom above its competing phases of other formulas, so it is taken as level with them, which narrows the chemical potentials' range or fixes them.", "The following capture's numbers are only for information, and aren't settled, since the energy of one of its two charges isn't. At a charge of +2 the defect can capture an electron from the conduction-band bottom, which frees 2.02 eV. The atoms then rearrange, by 31.6 amu^½ Å in mass-weighted distance, and give 0.85 eV to phonons, so the emission peaks at 1.16 eV. Of that relaxation, 0.15 eV is the correction for the cell's size, mostly for the ions' polarisation beyond it. The motion and its forces are only those within the cell. An atom moves by 1.5 Å or more, so that distance is too long if a like site lies nearer. By the forces that set off that motion, the phonons' mean energy is 13 meV, and so the Huang–Rhys factor is 65. That makes the band 0.25 eV wide at half its height in the cold, and 0.50 eV at 300 K. The two states' parabolas cross 0.40 eV up, which is the classical barrier to capture without light. Any error in HSE06's gap passes into these energies. This capture is at the level (+2/+1), 0.47 eV above the valence-band top and 2.02 eV below the conduction-band bottom. That isn't among the levels above, since the state at a charge of +1 misses being stable by 0.11 eV where it comes nearest. In that state, with one unpaired electron and 75% of the atoms' spin on two Se, one Se atom nearby moves 1.5 Å towards the site, and then has 1 Se at 2.35 Å, while one other Se atom moves 1.4 Å, and two Se have formed a bond of 2.40 Å.", "These further numbers aren't settled. A state at a charge of −1 isn't counted, since a carrier might trap itself more deeply. If it is counted, then by r²SCAN+rVV10's own states, at +4, +3, +2, +1, 0, −1 and −2, (0/−1) lies 0.71 eV above the valence-band top, and (−1/−2) lies 0.73 eV above the valence-band top.", "These numbers aren't settled, and are only for information. The charges that came out stable are +2, 0 and −2. With the Fermi level at the valence-band top, the formation energy came out at 1.94 eV at a charge of +4, 1.81 eV at +3, 1.27 eV at +2, 1.74 eV at +1, 1.98 eV at 0 and 3.17 eV or less at −1. A bound isn't a run's energy, but that of the next charge with a weakly bound carrier added. Counted from the valence-band top, the runs put the level (+2/0) at 0.35 eV and the level (0/−2) at 0.72 eV.", "With the Fermi level less than 0.78 eV below the conduction-band bottom its energy is below zero, so it would form until it had pushed the Fermi level back.", "Only the nearest neighbours are listed, so longer bonds may be left out. HSE06 often makes so wide a gap too narrow, by a few tenths of an eV or, in the widest, by over 2 eV, so levels may lie further from one edge or both than is given, and one just inside the true gap may be missed. The edges' error also passes into the formation energies of charged states, and of those with a shallow or localised carrier."], "on_the_method": {"known_error": "This sort of defect wasn't checked systematically, but donors' levels deeper than 0.1 eV were 0.4 eV from measured ones on average, and anion vacancies' 0.6 eV; formation energies were 0.5 eV off for Schottky and Frenkel pairs, nearly all in halides, and a like calculation of neutral oxygen vacancies was 0.8 eV off."}}, "run_times": {"this_property": ["Our DFT code, r²SCAN single point, 2 runs (11 atoms): 14 s (32 k-points) and 29 s (135 k-points) on 4 vCPUs (Intel Xeon).", "Our DFT code, r²SCAN single point with band energies, 4 runs (11 atoms): from 14 s (32 k-points, bands at 17 k-points) to 38 s (32 k-points, bands at 57 k-points) on 4 vCPUs, summing to 93 s.", "Our DFT code, HSE06 single point with band energies (11 atoms, 32 k-points, bands at 2 k-points): 1.9 min on 16 vCPUs (Intel Xeon).", "Our DFT code, r²SCAN DFPT Γ-point phonons, permittivity and Born charges with their ground state (11 atoms, 45 k-points, further k-points of its own for the field's response): 35 s on 16 vCPUs (AMD EPYC).", "pydefect, finite-size charge corrections, 24 runs: 2 to 3 s each on 4 vCPUs, summing to 51 s.", "Its runs, timed or not, include those on the perfect crystal, and any on an element, but not those behind its hull of competing phases."]}}